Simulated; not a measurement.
{"formula": "GaAl3N4", "space_group": "P-43m", "property": "electronic permittivity and Born charges", "method": {"name": "HSE06 perturbation theory, with the ions held, on the structure from r²SCAN", "program": "dft", "known_error": "In our tests of HSE06 on 19 crystals without moments, the electronic permittivity was typically 2% from the measured one, and at worst 35% too low."}, "notes": ["The indices and the reflectance, at normal incidence, hold well below the gap and above the vibrations, and the polarisability is by Clausius and Mossotti's relation.", "Tensors have x along a and y in the plane of a and b, and a Born tensor is that of the atom at its site's listed position, with a row for each direction of the field.", "The structure's stability wasn't tested in HSE06.", "The remaining notes are on the crystal's structure and ground state.", "The gap in r²SCAN is typically 20 to 30% too narrow, by our tests."], "caution": "The crystal's structure or ground state is in some doubt; see the notes after the results.", "structure": {"cell": {"a": 4.401}, "sites": [["Ga", "1a", 0, 0, 0], ["Al", "3c", 0, 0.5, 0.5], ["N", "4e", 0.2555, 0.2555, 0.2555]], "relaxed_in": "r²SCAN", "starting_structure": "a calculated one from the Open Quantum Materials Database"}, "values": {"electronic_permittivity": 4.43, "refractive_index": 2.1, "principal_refractive_indices": [2.104, 2.104, 2.104], "birefringence": 0.0, "reflectance_below_the_gap": 0.127, "electronic_polarisability_Å3_per_formula_unit": 10.9, "electronic_permittivity_tensor": [[4.43, 0, 0], [0, 4.43, 0], [0, 0, 4.43]], "born_charges_e": [{"site": "Ga", "mean": 2.56}, {"site": "Al", "mean": 2.58, "tensor": [[2.45, 0, 0], [0, 2.64, 0], [0, 0, 2.64]]}, {"site": "N", "mean": -2.57, "tensor": [[-2.57, -0.05, -0.05], [-0.05, -2.57, -0.05], [-0.05, -0.05, -2.57]]}]}, "ground_state": {"method": "r²SCAN", "program": "dft", "energy_above_hull_meV_per_atom": 20, "magnetic_order": "none"}, "notes_on_the_results": {"notes": ["The remaining notes are on the crystal's structure and ground state.", "Another structure of this formula, one from Alexandria in space group Pmn2_1, lies 18 meV per atom below the crystal."]}, "run_times": {"this_property": ["HSE06 single point (8 atoms, 32 k-points): 6 s on 16 vCPUs (AMD EPYC).", "HSE06 DFPT permittivity and Born charges with their ground state (8 atoms, 32 k-points, 32-point k-mesh for the field's response in a reduced basis, 384-point k-mesh for the sum of the electric susceptibility, 3×3×3 k-mesh for the exact exchange in that response): 74 s on 16 vCPUs (AMD EPYC).", "Together these used 21 vCPU-minutes."]}}